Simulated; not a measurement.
{"formula": "CoBiAs", "space_group": "P2_1/c", "property": "relaxed structure and formation energy", "method": {"name": "r²SCAN", "program": "dft", "known_error": "On compounds other than oxides and halides in our tests, it missed measured formation enthalpies by 0.06 eV per atom and volumes by 1.6% on average. Its competing phases and elements may have used any of our builds. Put on one zero, their energies agreed within 0.13 meV per atom in nine of ten, but about one magnetic run in fifty ended in another state."}, "notes": ["A learned potential took the relaxation's first steps, and DFT finished it. No distortion of lower symmetry was looked for, except any that an order of spins or orbitals brings, so the crystal may be unstable against one.", "The values with spin–orbit coupling rest on a further run, with no atom moved. All the others leave it out. In our tests on four compounds of Pb, formation energies lay 0.12 eV per atom below measured enthalpies on average without the coupling, and 0.03 below with it.", "The hull is built from a list of measured and predicted phases of these elements, in the same method. Most of those were relaxed by a learned potential and then loosely by DFT, which in a few left the potential's cell as it was.", "In our tests the cohesive energies of 22 transition metals missed by 0.4 eV per atom on average, and a compound carries its elements' errors in proportion.", "Without spin–orbit coupling, which lowers free atoms of Tl, Pb, Bi and Po, the cohesive energy is too high.", "The states at the Fermi level are averaged over about 0.1 eV.", "Our list of phases has no other structure of this formula, so none was compared.", "r²SCAN puts the magnetic metals Cr, Fe and Co too low in energy beside many of their compounds, so one that has been made can seem unstable, most of all where that element is among its competing phases. In our tests, the formation energies of CoSb, Co₂P, Zr₂Co, HfCo₂, FeGe, FeSi and Cr₃Si lay about 0.1 to 0.2 eV per atom above measured ones, but those of Pt's alloys with Cr or Fe (CrPt₃, FePt, FePt₃ and Fe₃Pt) lay about as far below."], "values": {"formation_energy_eV_per_atom": -0.055, "energy_above_hull_meV_per_atom": 84, "cohesive_energy_eV_per_atom": 3.35, "band_gap_eV": 0.0, "states_at_fermi_level_per_eV_per_atom": 0.1, "unenhanced_sommerfeld_coefficient_mJ_per_K2_per_mol_of_atoms": 0.24, "density_g_per_cm3": 10.06, "volume_Å3_per_atom": 18.87, "magnetic_order": "none", "formation_energy_with_spin_orbit_eV_per_atom": -0.023, "band_gap_with_spin_orbit_eV": 0.0, "states_at_fermi_level_with_spin_orbit_per_eV_per_atom": 0.09, "dimensions_of_bonding": 3, "is_polar": false, "nearest_neighbours_Å": {"Co–As": 2.32, "Co–Bi": 2.67}, "neighbours": {"Co": "3 As (2 at 2.32 and 1 at 2.35 Å), 3 Bi (2 at 2.67 and 1 at 2.69 Å) and 1 Co at 2.73 Å", "Bi": "3 Co (2 at 2.67 and 1 at 2.69 Å) and 2 As at 2.79 and 3.27 Å [4 more As at 3.45 to 3.52 Å]", "As": "3 Co (2 at 2.32 and 1 at 2.35 Å) and 2 Bi at 2.79 and 3.27 Å"}, "shortest_distances_of_other_pairs_Å": {"Bi–Bi": 3.5}, "lowest_mixture_of_other_formulas": [{"formula": "CoAs2", "space_group": "P2_1/c", "share_of_atoms": 0.5, "formation_energy_eV_per_atom": -0.277, "structure_is_from": "the Materials Project"}, {"formula": "Bi", "share_of_atoms": 0.333}, {"formula": "Co", "share_of_atoms": 0.167}], "energy_above_that_mixture_meV_per_atom": 84}, "structure": {"cell": {"a": 6.342, "b": 6.241, "c": 6.354, "beta": 115.8}, "sites": [["Co", "4e", 0.2008, 0.0179, 0.2033], ["Bi", "4e", 0.3474, 0.6332, 0.1383], ["As", "4e", 0.144, 0.1462, 0.839]], "relaxed_in": "r²SCAN", "before_relaxation": {"source": "a calculated one from the Alexandria database", "space_group": "P2_1/c", "cell": {"a": 6.404, "b": 6.282, "c": 6.424, "beta": 116.11}, "sites": [["Co", "4e", 0.1993, 0.0184, 0.2015], ["Bi", "4e", 0.3479, 0.6336, 0.1381], ["As", "4e", 0.144, 0.1489, 0.8398]]}}, "notes_on_the_results": {"notes": ["Through its 3 As, Co shares an edge with 1 Co, and corners with 4 Co (Co–As–Co 130 to 134°). That count leaves out Bi.", "The formation energy is relative to ferromagnetic fcc Co (lower in r²SCAN than its usual form), rhombohedral Bi and black As (not its usual form).", "No lower state came from starting with parallel or opposed spins.", "It has no gap, as the valence and conduction bands overlap, by at least 0.32 eV.", "With spin–orbit coupling it has no gap, as the valence and conduction bands overlap by at least 0.24 eV. Without it there is none, as they overlap by at least 0.32 eV. The two overlaps come from different k-points, so a change in them needn't all be the coupling's."]}, "run_times": {"relaxation_and_ground_state": ["The learned potential PET-OMat, first guess at the structure, which DFT may not use (12 atoms): 11 s on 4 vCPUs (AMD EPYC).", "r²SCAN single point, 3 runs (12 atoms): from 18 s (144 k-points, light settings) to 22 s (48 k-points, spin-polarised) on 4 vCPUs (AMD EPYC), summing to 58 s.", "r²SCAN single point, 8 runs: from 10 s (12 atoms, 384 k-points) to 19 s (24 atoms, 72 k-points, spin-polarised, light settings) on 16 vCPUs (AMD EPYC), summing to 2.1 min.", "r²SCAN relaxation (12 atoms, 180 k-points, 7 steps): 17 s on 16 vCPUs (AMD EPYC).", "r²SCAN single point with band energies, 3 runs (12 atoms, 192 k-points): from 8 s (bands at 27 k-points) to 17 s (bands at 304 k-points) on 16 vCPUs (AMD EPYC), summing to 35 s.", "r²SCAN single point with density of states (12 atoms, 96 k-points, 768-point k-mesh for the density of states): 13 s on 16 vCPUs (AMD EPYC).", "r²SCAN+SOC single point with density of states (12 atoms, 96 k-points, 768-point k-mesh for the density of states): 57 s on 16 vCPUs (AMD EPYC).", "r²SCAN+SOC single point with band energies (12 atoms, 96 k-points, bands at 15 k-points): 15 s on 16 vCPUs (AMD EPYC).", "Together these used 76 vCPU-minutes."]}}